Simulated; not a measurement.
{"formula": "SiAsPo3", "space_group": "R-3", "property": "electric field gradients and quadrupole couplings", "method": {"name": "r²SCAN+rVV10", "program": "dft", "known_error": "These runs use's own PAW data, which differ from the ground state's."}, "notes": ["The gradients are for atoms at rest. Vzz is the tensor's principal value of largest size. A coupling is the size of eQVzz/h, for the isotope's tabulated quadrupole moment Q (Stone, IAEA, INDC(NDS)-0833, 2021).", "Spin–orbit coupling is left out, which can move the gradients at and beside Po. In our tests it moved some heavy elements' by next to nothing, and Bi's in Bi₂Se₃ by over half.", "We haven't compared a gradient at Po with measurement, so the known error doesn't cover it.", "The remaining notes are on the crystal's structure and ground state.", "Nearly all the compounds of Po from which the hull is built are copies of like elements' compounds, so a missing competing phase is likelier than usual."], "caution": "Some of these results are doubtful; see the notes after them.", "structure": {"cell": {"a": 7.189, "c": 21.236}, "sites": [["As", "6c", 0, 0, 0.1674], ["Si", "6c", 0, 0, 0.446], ["Po", "18f", -0.0026, 0.3494, 0.5897]], "relaxed_in": "r²SCAN+rVV10", "starting_structure": "a guess, made by putting other elements into a known structure and scaling its cell"}, "values": {"sites": {"As": {"Vzz_1e21_V_per_m2": 3.15, "asymmetry": 0.0, "Vzz_axis": "along c", "isotope": "75As", "quadrupole_coupling_size_MHz": 23.7, "highest_NQR_line_MHz": 11.8}, "Si": {"Vzz_1e21_V_per_m2": -3.02, "asymmetry": 0.0}, "Po": {"Vzz_1e21_V_per_m2": 57.6, "asymmetry": 0.19}}}, "ground_state": {"method": "r²SCAN+rVV10", "program": "dft", "energy_above_hull_meV_per_atom": 131, "magnetic_order": "none"}, "notes_on_the_results": {"notes": ["By Löwdin's projections in the DFT code, As's p orbital along the axis of Vzz holds 0.98 electrons, and the two across it 1.04 each on average. These counts move charge from anions to cations, so they compare only between sites with like neighbours, and to about 0.03 electron. In our tests an imbalance of under 0.2 electron followed the gradient poorly.", "At Si and Po, a coarser mesh of k-points may change the gradient by up to a quarter, or by 0.04 × 10²¹ V/m² where it is small.", "The remaining notes are on the crystal's structure and ground state.", "The ground state's bands, in r²SCAN+rVV10, touch or overlap only slightly, and that functional can close a real gap."]}, "run_times": {"this_property": ["r²SCAN+rVV10 single point with electric field gradients (10 atoms, 1,568 k-points): 35 s on 16 vCPUs (Intel Xeon).", "r²SCAN+rVV10 single point with electric field gradients on a coarser k-mesh as a check (10 atoms, 675 k-points): 94 s on 4 vCPUs (Intel Xeon).", "r²SCAN+rVV10 single point (10 atoms, 320 k-points): 39 s on 16 vCPUs (Intel Xeon).", "Together these used 26 vCPU-minutes."]}}